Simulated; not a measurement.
{"formula": "C22H12F8N6NiO2", "space_group": "P-1", "property": "relaxed structure and formation energy", "method": {"name": "r²SCAN+rVV10", "program": "dft", "known_error": "On molecular and organic crystals with hydrogen in our tests, none with a Hubbard U, it put 14 formation energies 0.1 eV per atom below their measured enthalpies, and made volumes 5% too small, on average. Its competing phases and elements may have used any of our builds. Put on one zero, their energies agreed within 0.13 meV per atom in nine of ten, but about one magnetic run in fifty ended in another state."}, "notes": ["The hull is built from a list of measured and predicted phases of these elements, in the same method. Most of those were relaxed by a learned potential and then loosely by DFT, which in a few left the potential's cell as it was.", "In our tests the cohesive energies of 22 transition metals missed by 0.4 eV per atom on average, and a compound carries its elements' errors in proportion.", "The formation energy leaves out zero-point energy, which matters with so much hydrogen, and in our tests those of compounds rich in N–H bonds lay 0.06 to 0.19 eV per atom below their measured enthalpies.", "The cohesive energy is relative to free atoms, and not to free molecules.", "An organic compound can lie far above the hull and still keep, since its bonds change only over high barriers.", "The groups are judged by their atoms' distances, and leave out bonds to metals.", "A label such as C1 counts that element's sites, in the structure's order.", "Our list of phases has no other structure of this formula, so none was compared."], "caution": "Some of these results are doubtful; see the notes after them.", "values": {"formation_energy_eV_per_atom": -0.41, "energy_above_hull_meV_per_atom": 315, "cohesive_energy_eV_per_atom": 5.2, "band_gap_eV": 1.61, "gap_is_direct": true, "least_direct_gap_eV": 1.61, "density_g_per_cm3": 2.03, "volume_Å3_per_atom": 9.66, "magnetic_order": "none", "covalent_groups_of_non_metals_per_formula_unit": {"C11H6F4N3O": 2}, "dimensions_of_bonding": 0, "is_polar": false, "nearest_neighbours_Å": {"N–H": 1.02, "C–H": 1.09, "C–O": 1.22, "C–N": 1.29, "C–F": 1.33, "C–C": 1.38, "Ni–N": 1.83}, "neighbours": {"Ni": "4 N (2 at 1.83 and 2 at 1.93 Å) [NiN₄ square]", "C1 and C4": "2 N at 1.29 to 1.38 Å and 1 C at 1.47 to 1.50 Å", "C2": "2 H at 1.09 Å (108° apart) and 2 C at 1.50 and 1.53 Å (C–C–C 110°)", "C3": "3 H at 1.09 Å and 1 C at 1.53 Å", "C5, C6, C7 and C10": "1 F at 1.33 Å and 2 C at 1.38 to 1.40 Å", "C8": "1 O at 1.22 Å, 1 N at 1.41 Å and 1 C at 1.48 Å", "C9 and C11": "3 C at 1.38 to 1.48 Å", "O": "1 C at 1.22 Å", "N1": "1 H at 1.02 Å, 1 C at 1.29 Å and 1 Ni at 1.83 Å (C–N–Ni 134°)", "N2": "2 C at 1.30 and 1.36 Å (119° apart)", "N3": "2 C at 1.38 and 1.41 Å (107° apart) and 1 Ni at 1.93 Å", "H1, H2, H4, H5 and H6": "1 C at 1.09 Å", "H3": "1 N at 1.02 Å, facing 1 O at 1.68 Å (N–H···O 155°)", "F1, F2, F3 and F4": "1 C at 1.33 Å"}, "lowest_mixture_of_other_formulas": [{"formula": "C", "share_of_atoms": 0.412}, {"formula": "NH4(HF)3F", "space_group": "R3c", "share_of_atoms": 0.235, "formation_energy_eV_per_atom": -1.365, "structure_is_from": "the Materials Project"}, {"formula": "NH4HF2", "space_group": "Pmna", "share_of_atoms": 0.157, "formation_energy_eV_per_atom": -1.183, "structure_is_from": "the Materials Project"}, {"formula": "N2", "space_group": "P4_2/mnm", "share_of_atoms": 0.078, "formation_energy_eV_per_atom": -0.047, "structure_is_from": "the Materials Project"}, {"formula": "CO2", "space_group": "Pa-3", "share_of_atoms": 0.059, "formation_energy_eV_per_atom": -1.384, "structure_is_from": "the Materials Project"}, {"formula": "NiF2", "space_group": "P4_2/mnm", "share_of_atoms": 0.059, "formation_energy_eV_per_atom": -2.276, "structure_is_from": "the Materials Project"}], "energy_above_that_mixture_meV_per_atom": 315}, "structure": {"cell": {"a": 5.52, "b": 8.794, "c": 11.018, "alpha": 101.29, "beta": 103.35, "gamma": 101.65}, "sites": [["Ni", "1a", 0, 0, 0], ["C", "2i", 0.0085, 0.9641, 0.2552], ["C", "2i", 0.0882, 0.8793, 0.3571], ["C", "2i", 0.1428, 0.2485, 0.6399], ["C", "2i", 0.2331, 0.8651, 0.8055], ["C", "2i", 0.2634, 0.4341, 0.2064], ["C", "2i", 0.3464, 0.3829, 0.099], ["C", "2i", 0.3459, 0.3867, 0.3186], ["C", "2i", 0.3663, 0.7871, 0.9864], ["C", "2i", 0.3974, 0.7581, 0.7784], ["C", "2i", 0.4846, 0.7116, 0.6728], ["C", "2i", 0.4824, 0.7111, 0.8908], ["O", "2i", 0.4034, 0.7707, 0.0963], ["N", "2i", 0.0719, 0.9339, 0.1488], ["N", "2i", 0.1362, 0.9324, 0.7176], ["N", "2i", 0.2129, 0.8785, 0.9294], ["H", "2i", 0.0815, 0.3099, 0.5662], ["H", "2i", 0.1653, 0.967, 0.4508], ["H", "2i", 0.1896, 0.8575, 0.1484], ["H", "2i", 0.2405, 0.8242, 0.3382], ["H", "2i", 0.2251, 0.3358, 0.7333], ["H", "2i", 0.2936, 0.1939, 0.6178], ["F", "2i", 0.0951, 0.5227, 0.2011], ["F", "2i", 0.2489, 0.4207, 0.9906], ["F", "2i", 0.2532, 0.4327, 0.4168], ["F", "2i", 0.4223, 0.7588, 0.5651]], "relaxed_in": "r²SCAN+rVV10", "before_relaxation": {"source": "a measured one from the Crystallography Open Database", "space_group": "P-1", "cell": {"a": 5.625, "b": 8.88, "c": 11.2, "alpha": 100.58, "beta": 102.77, "gamma": 100.8}, "sites": [["Ni", "1a", 0, 0, 0], ["C", "2i", 0.0036, 0.961, 0.2518], ["C", "2i", 0.0792, 0.8764, 0.3544], ["C", "2i", 0.1465, 0.2422, 0.6374], ["C", "2i", 0.2361, 0.8691, 0.8085], ["C", "2i", 0.2623, 0.4278, 0.2031], ["C", "2i", 0.3446, 0.3775, 0.0979], ["C", "2i", 0.345, 0.3819, 0.3127], ["C", "2i", 0.3686, 0.7902, 0.987], ["C", "2i", 0.4027, 0.7626, 0.7831], ["C", "2i", 0.4864, 0.7136, 0.6786], ["C", "2i", 0.4867, 0.7155, 0.8925], ["O", "2i", 0.4035, 0.773, 0.0944], ["N", "2i", 0.0676, 0.9316, 0.1472], ["N", "2i", 0.141, 0.9352, 0.7215], ["N", "2i", 0.2146, 0.8809, 0.9306], ["H", "2i", 0.0938, 0.2961, 0.5708], ["H", "2i", 0.1518, 0.9542, 0.4362], ["H", "2i", 0.168, 0.868, 0.154], ["H", "2i", 0.2092, 0.821, 0.3364], ["H", "2i", 0.2171, 0.3199, 0.7182], ["H", "2i", 0.2738, 0.1871, 0.6181], ["F", "2i", 0.0946, 0.5166, 0.1976], ["F", "2i", 0.2508, 0.4178, 0.9909], ["F", "2i", 0.2559, 0.4295, 0.4115], ["F", "2i", 0.4199, 0.7597, 0.5708]]}}, "measured": ["Measured at 120 K: a = 5.625 Å, b = 8.880 Å, c = 11.200 Å, α = 100.58°, β = 102.77° and γ = 100.80° (Gushchin et al., Inorganic chemistry, 2008; COD 4338699). The relaxed volume is 5.4% smaller. In the measured cell, the relaxed fractional coordinates put every atom but H within 0.07 Å of its measured place, and every H within 0.19 Å. A measured place of H is often rough, above all where it was found with X-rays, which hardly see H and put it too near the atom that it is bonded to."], "notes_on_the_results": {"notes": ["DFT reaches this structure both by itself and after a learned potential has taken the relaxation's first steps. No distortion of lower symmetry was looked for, except any that an order of spins or orbitals brings, so the crystal may be unstable against one.", "Its volume ends 5% smaller than in the measured structure from which it began. The calculation leaves out thermal and zero-point expansion.", "The strongest bonds, judged by their lengths, form separate NiC₂₂O₂N₆H₁₂F₈ groups, and the shortest contact between those is H–H at 2.29 Å. Between atoms other than H it is F–F at 2.69 Å.", "The formation energy is relative to ferromagnetic fcc Ni, graphite, O₂ molecules, N₂ molecules, H₂ molecules and F₂ molecules.", "No moments survive from a start with parallel spins.", "The band gap is direct, at the zone-boundary point k = (0.5, 0, −0.5). The valence bands are as high at the zone-boundary point k = (0.5, −0.5, 0), to within 0.01 eV. The conduction bands are as low at the zone-boundary point k = (0, 0.5, −0.5), to within 0.01 eV. Here k is in the reciprocal axes of the conventional cell.", "In our tests on crystals of molecules, so narrow a gap in r²SCAN+rVV10 was typically 40 to 50% narrower than HSE06's."]}, "run_times": {"relaxation_and_ground_state": ["The learned potential PET-OMat, first guess at the structure, which DFT may not use (51 atoms): 33 s on 4 vCPUs (AMD EPYC).", "r²SCAN+rVV10 single point, 2 runs (51 atoms, spin-polarised): 12 s (24 k-points) and 23 s (16 k-points) on 16 vCPUs.", "r²SCAN+rVV10 relaxation, 4 runs (51 atoms): from 10 s (24 k-points, 2 steps) to 27 s (16 k-points, 16 steps) on 16 vCPUs (AMD EPYC), summing to 72 s.", "r²SCAN+rVV10 single point with band energies, 2 runs (51 atoms, 24 k-points): 27 s (bands at 108 k-points) and 31 s (bands at 68 k-points) on 16 vCPUs.", "Together these used 46 vCPU-minutes."]}}